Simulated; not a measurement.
{"material": "amorphous SiO₂/largely crystalline HfO₂ with an oxide layer of 75% Sr and 25% B", "family": "dipole layers between amorphous silica and largely crystalline hafnia", "design": {"dopant": "B", "codopant": "Sr", "share": 75}, "added_cations_1e14_per_cm2": {"B": 1.81, "Sr": 5.44}, "method": "Learned potentials made this structure. NEP89 quenched the two films, and PET-MAD relaxed them, and then, with every mass set to 25 u, melted the middle of the stack at 5000 K, held it at 3200 K for 4.5 ps, cooled it to 1400 K in 9 ps and then to 100 K, and relaxed it. r²SCAN at 500 eV (PAW, Γ point, dipole correction) then relaxed it for up to 12 steps, towards 0.12 eV/Å. Atoms tagged 0 stayed where the potentials put them, and those tagged 2 moved as one body. The undoped stacks' and crystalline oxides' values were calculated beforehand in the DFT code, with the same PAW files. A threshold shift is the vacuum step of a blank, which is the same stack with a layer of HfO₂, less this stack's.", "check_against_measurements": "This method missed its check: for six elements, differences between mean shifts were 0.32 V off, where 0.25 was allowed and predicting no change gives 0.44. That supports a large change's direction, and not its size. The other quantities are unchecked. No measured shift was compared for B. Measured with Sr alone, in other stacks: the most negative of five caps of unknown dose (Kirsch et al., Applied Physics Letters, 2008), whose shifts were 0.25 to 0.6 V in size (Sivasubramani et al., VLSI Symposium 2007).", "limits": "There is no silicon channel, gate metal or fixed charge, and the layer was put at the interface by hand. The potentials have no explicit long-range electrostatics. PET-MAD's energies favour large dipoles more than r²SCAN's do, so it probably exaggerates differences between layers. The slab's free faces can set its gap. The melt's height is fixed by an assumed volume for each oxide, which the added thickness mostly repeats.", "note": "This is one small glass. Its step scatters from glass to glass by 0.6 to 1.2 V, depending on the layer, so only the mean of many is a prediction. A state's shares are as the DFT code divides it among the atoms, and another division would give other shares.", "zero_of_the_shifts": "The blank only adds HfO₂ to HfO₂, which should shift nothing, yet its vacuum step lies 0.26 ± 0.05 V from that of the stack with no layer, for an unknown cause. So the zero of these shifts is unsure by about that much, and those from the blank were mostly more negative than the measured ones.", "threshold_shift_of_all_cells_V": {"mean": -0.932, "standard_error": 0.089, "cells": 127, "mean_from_the_stack_with_no_layer": -0.661}, "r2SCAN": {"vacuum_step_hafnia_less_silica_eV": -0.783, "slab_gap_eV": 4.213, "highest_filled_state_shares": {"Si": 0.0, "O": 0.94, "Hf": 0.05, "Sr": 0.01, "B": 0.0}, "lowest_empty_state_shares": {"Si": 0.03, "O": 0.45, "Hf": 0.47, "Sr": 0.04, "B": 0.01}, "threshold_shift_V": -0.613, "largest_force_left_eV_per_angstrom": 0.114, "dopants": {"B": {"effective_coordination_number": 2.97, "oxygen_bond_angstrom": 1.369, "share_of_its_oxygens_on_Si": 0.33, "share_of_its_oxygens_on_Hf": 0.5}, "Sr": {"effective_coordination_number": 4.71, "oxygen_bond_angstrom": 2.499, "share_of_its_oxygens_on_Si": 0.52, "share_of_its_oxygens_on_Hf": 0.48}}, "Si_O_Si_bridges": 44, "oxygens_on_one_Si": 8, "O_O_bonds": 0}, "structure_from_the_learned_potentials": {"cell_angstrom": [10.5, 10.5, 29.0], "elements": "Si O O Si O O O O O O O O O O Si O O O O Si O Si O Si O O O Si O O Si O Si Si O O O O O Si O O Si Si Si Si Si O O O O O O Si Si O O O Si Si Si Si O O O O O O Si Si O O O O Hf O O Hf Hf O O Hf O O O O O Hf Hf O O Hf Hf O O Hf O O O O O Hf O O O Hf Hf Hf O O Hf O O O Hf O O O O O O O O Hf O Hf Hf Hf Hf O O O O O O O O Hf Hf Hf Hf O O O Sr Sr O O O B O O O Sr Sr B O Sr Sr O O", "tags": "10011111001101001000000010101101100110010001010000011001001111001111100122122122222111111222112121112121222112121222112211221121211122121222111111111111111111111", "positions_angstrom": [[5.493, 5.123, 9.932], [6.033, 1.217, 6.328], [3.886, 8.082, 8.644], [3.005, 3.355, 11.056], [1.46, 0.683, 11.916], [0.387, 6.518, 11.871], [1.669, 7.829, 9.915], [6.885, 4.332, 10.217], [4.447, 2.524, 8.054], [1.002, 2.716, 5.291], [3.261, 2.574, 12.462], [7.863, 2.384, 11.585], [8.086, 0.843, 8.014], [1.608, 4.184, 11.326], [3.244, 1.565, 8.584], [6.092, 9.52, 7.86], [9.324, 4.561, 11.579], [9.304, 9.105, 8.063], [6.905, 5.936, 6.056], [1.547, 9.244, 5.895], [5.449, 5.414, 8.307], [9.769, 4.477, 8.524], [0.288, 3.91, 7.423], [2.596, 6.413, 6.018], [7.184, 1.225, 13.8], [10.462, 9.365, 5.616], [7.919, 9.67, 10.179], [6.982, 0.121, 7.03], [4.686, 5.503, 13.394], [4.179, 4.313, 10.474], [2.14, 1.703, 5.906], [9.076, 2.85, 14.011], [5.613, 6.537, 12.659], [4.805, 9.402, 8.831], [7.857, 9.764, 5.962], [9.064, 3.297, 9.346], [2.268, 8.209, 12.672], [8.753, 5.523, 7.833], [1.642, 5.239, 5.42], [2.732, 1.06, 12.862], [5.622, 3.816, 6.155], [9.032, 7.354, 5.999], [8.516, 5.862, 6.269], [8.472, 1.816, 12.978], [4.952, 2.414, 6.504], [0.01, 0.122, 11.441], [9.152, 8.893, 6.427], [4.192, 6.049, 5.998], [2.104, 0.169, 5.354], [2.278, 7.878, 5.313], [9.487, 4.816, 5.408], [2.779, 2.144, 10.001], [10.486, 8.984, 11.519], [5.515, 5.344, 6.671], [2.284, 7.912, 8.395], [5.11, 9.462, 10.398], [2.138, 6.531, 7.573], [2.01, 1.713, 7.542], [8.84, 10.321, 9.095], [1.264, 7.927, 11.524], [0.321, 5.115, 11.082], [8.234, 3.629, 10.692], [3.814, 0.082, 8.422], [1.738, 9.137, 7.498], [0.128, 5.412, 9.525], [10.128, 0.522, 9.9], [5.717, 6.399, 10.943], [3.941, 10.497, 12.574], [5.054, 9.477, 11.982], [0.465, 4.179, 5.833], [3.65, 2.209, 5.556], [4.906, 8.047, 12.729], [7.301, 10.136, 23.643], [2.053, 3.125, 23.66], [7.328, 8.483, 19.598], [2.053, 10.13, 23.648], [4.496, 6.622, 23.709], [2.004, 8.38, 19.584], [5.926, 3.125, 22.168], [9.74, 3.129, 23.706], [7.3, 3.132, 23.636], [0.68, 10.13, 22.176], [9.742, 6.632, 23.7], [1.349, 3.093, 16.457], [6.052, 10.101, 20.054], [6.51, 4.818, 17.553], [3.733, 10.321, 16.696], [2.748, 1.646, 16.374], [5.285, 3.139, 18.148], [2.053, 6.632, 23.658], [4.497, 3.12, 23.704], [0.682, 3.131, 22.185], [2.167, 5.094, 19.56], [8.667, 3.769, 17.084], [10.066, 4.88, 21.891], [4.998, 10.335, 18.247], [2.089, 8.378, 21.696], [0.857, 10.094, 20.058], [6.162, 6.816, 19.933], [1.246, 1.005, 17.904], [7.337, 8.379, 21.691], [10.312, 6.705, 17.349], [10.064, 8.381, 21.885], [8.98, 9.668, 16.394], [2.092, 4.882, 21.703], [8.595, 8.38, 23.273], [3.345, 1.372, 23.281], [7.866, 1.665, 19.625], [0.967, 6.668, 20.119], [7.339, 4.888, 21.687], [2.259, 1.107, 19.631], [4.496, 10.122, 23.707], [8.571, 10.194, 19.633], [9.742, 10.13, 23.699], [8.592, 1.38, 23.27], [7.336, 1.381, 21.685], [1.499, 3.103, 19.725], [3.977, 4.642, 18.614], [10.065, 1.383, 21.886], [4.809, 1.373, 21.885], [3.32, 6.929, 19.138], [9.263, 1.362, 17.925], [4.814, 4.876, 21.894], [3.345, 8.372, 23.282], [6.181, 2.936, 19.956], [5.049, 6.472, 18.195], [8.592, 4.88, 23.273], [9.893, 9.899, 18.085], [5.927, 10.126, 22.174], [8.928, 7.923, 18.479], [6.425, 1.354, 17.892], [0.435, 6.443, 15.576], [2.089, 1.385, 21.697], [4.813, 8.374, 21.891], [6.001, 8.531, 17.934], [7.302, 6.631, 23.652], [9.276, 2.996, 19.779], [0.683, 6.631, 22.182], [5.932, 6.626, 22.179], [3.348, 4.873, 23.287], [10.49, 2.985, 18.077], [3.404, 9.868, 19.479], [4.502, 6.826, 16.343], [4.293, 2.926, 16.281], [8.247, 7.707, 11.169], [7.196, 8.096, 15.754], [6.023, 9.953, 14.842], [7.16, 6.698, 13.206], [6.506, 9.983, 12.475], [7.851, 4.859, 17.125], [9.459, 0.608, 12.564], [8.357, 6.042, 16.609], [0.943, 8.391, 17.844], [9.286, 5.177, 14.308], [7.998, 1.446, 16.001], [6.525, 0.014, 13.748], [2.453, 1.006, 14.448], [3.477, 8.761, 14.793], [3.311, 4.952, 15.228], [0.655, 5.07, 18.182], [3.84, 1.732, 18.569]]}, "structure_after_r2SCAN": {"cell_angstrom": [10.5, 10.5, 29.0], "elements": "Si O O Si O O O O O O O O O O Si O O O O Si O Si O Si O O O Si O O Si O Si Si O O O O O Si O O Si Si Si Si Si O O O O O O Si Si O O O Si Si Si Si O O O O O O Si Si O O O O Hf O O Hf Hf O O Hf O O O O O Hf Hf O O Hf Hf O O Hf O O O O O Hf O O O Hf Hf Hf O O Hf O O O Hf O O O O O O O O Hf O Hf Hf Hf Hf O O O O O O O O Hf Hf Hf Hf O O O Sr Sr O O O B O O O Sr Sr B O Sr Sr O O", "tags": "10011111001101001000000010101101100110010001010000011001001111001111100122122122222111111222112121112121222112121222112211221121211122121222111111111111111111111", "positions_angstrom": [[5.46, 5.084, 9.918], [6.033, 1.217, 6.328], [3.886, 8.082, 8.644], [2.975, 3.335, 11.058], [1.487, 0.598, 11.812], [0.34, 6.496, 11.847], [1.649, 7.815, 9.896], [6.825, 4.257, 10.21], [4.447, 2.524, 8.054], [1.002, 2.716, 5.291], [3.247, 2.509, 12.438], [7.881, 2.285, 11.46], [8.086, 0.843, 8.014], [1.575, 4.15, 11.372], [3.244, 1.565, 8.584], [6.092, 9.52, 7.86], [9.276, 4.518, 11.552], [9.304, 9.105, 8.063], [6.905, 5.936, 6.056], [1.547, 9.244, 5.895], [5.449, 5.414, 8.307], [9.769, 4.477, 8.524], [0.288, 3.91, 7.423], [2.596, 6.413, 6.018], [7.078, 1.11, 13.574], [10.462, 9.365, 5.616], [7.914, 9.719, 10.177], [6.982, 0.121, 7.03], [4.562, 5.314, 13.246], [4.126, 4.295, 10.438], [2.14, 1.703, 5.906], [8.915, 2.773, 13.955], [5.498, 6.412, 12.627], [4.805, 9.402, 8.831], [7.857, 9.764, 5.962], [9.034, 3.288, 9.296], [2.17, 8.226, 12.637], [8.753, 5.523, 7.833], [1.642, 5.239, 5.42], [2.725, 0.982, 12.793], [5.622, 3.816, 6.155], [9.032, 7.354, 5.999], [8.516, 5.862, 6.269], [8.417, 1.731, 12.881], [4.952, 2.414, 6.504], [0.01, 0.091, 11.384], [9.152, 8.893, 6.427], [4.192, 6.049, 5.998], [2.104, 0.169, 5.354], [2.278, 7.878, 5.313], [9.487, 4.816, 5.408], [2.749, 2.138, 9.987], [10.422, 8.956, 11.448], [5.515, 5.344, 6.671], [2.284, 7.912, 8.395], [5.12, 9.39, 10.399], [2.138, 6.531, 7.573], [2.01, 1.713, 7.542], [8.844, 10.328, 9.081], [1.192, 7.9, 11.482], [0.282, 5.078, 11.095], [8.203, 3.589, 10.642], [3.814, 0.082, 8.422], [1.738, 9.137, 7.498], [0.152, 5.363, 9.533], [10.142, 0.527, 9.856], [5.685, 6.356, 10.924], [3.968, 10.445, 12.534], [4.994, 9.325, 11.981], [0.465, 4.179, 5.833], [3.65, 2.209, 5.556], [4.744, 7.902, 12.712], [7.089, 10.075, 23.489], [1.841, 3.064, 23.506], [7.105, 8.432, 19.457], [1.841, 10.069, 23.494], [4.284, 6.561, 23.555], [1.773, 8.323, 19.434], [5.713, 3.064, 22.015], [9.528, 3.068, 23.552], [7.088, 3.071, 23.482], [0.468, 10.069, 22.022], [9.53, 6.571, 23.546], [1.208, 3.044, 16.304], [5.828, 10.03, 19.916], [6.274, 4.709, 17.424], [3.503, 10.221, 16.602], [2.567, 1.566, 16.269], [5.044, 3.068, 18.036], [1.841, 6.571, 23.505], [4.284, 3.059, 23.55], [0.47, 3.07, 22.031], [1.924, 5.026, 19.403], [8.442, 3.72, 16.868], [9.854, 4.819, 21.737], [4.764, 10.266, 18.144], [1.877, 8.317, 21.542], [0.615, 10.032, 19.9], [5.941, 6.751, 19.777], [1.001, 0.938, 17.74], [7.125, 8.318, 21.537], [10.072, 6.665, 17.276], [9.852, 8.32, 21.731], [8.742, 9.612, 16.234], [1.88, 4.821, 21.549], [8.383, 8.319, 23.119], [3.133, 1.312, 23.128], [7.649, 1.62, 19.473], [0.729, 6.613, 19.948], [7.127, 4.827, 21.533], [1.996, 1.046, 19.482], [4.284, 10.061, 23.553], [8.329, 10.16, 19.464], [9.53, 10.069, 23.545], [8.38, 1.319, 23.116], [7.124, 1.32, 21.531], [1.26, 3.04, 19.564], [3.737, 4.57, 18.477], [9.852, 1.322, 21.732], [4.597, 1.312, 21.731], [3.066, 6.872, 18.922], [9.017, 1.323, 17.735], [4.602, 4.815, 21.74], [3.133, 8.311, 23.128], [5.957, 2.879, 19.822], [4.825, 6.402, 18.066], [8.38, 4.819, 23.12], [9.66, 9.868, 17.914], [5.714, 10.065, 22.02], [8.721, 7.904, 18.369], [6.185, 1.292, 17.785], [0.101, 6.437, 15.476], [1.877, 1.324, 21.543], [4.601, 8.313, 21.737], [5.767, 8.464, 17.799], [7.09, 6.57, 23.498], [9.058, 2.96, 19.583], [0.471, 6.57, 22.028], [5.719, 6.565, 22.025], [3.136, 4.812, 23.133], [10.267, 2.92, 17.888], [3.166, 9.818, 19.354], [4.336, 6.725, 16.185], [4.137, 2.811, 16.138], [8.125, 7.827, 11.327], [6.977, 8.015, 15.636], [5.91, 9.994, 14.823], [7.009, 6.585, 13.248], [6.502, 9.649, 12.515], [7.61, 4.795, 17.014], [9.485, 0.572, 12.532], [8.094, 6.017, 16.6], [0.718, 8.359, 17.692], [9.0, 5.096, 14.297], [7.66, 1.38, 15.865], [6.458, -0.108, 13.687], [2.354, 0.895, 14.35], [3.25, 8.672, 14.768], [3.181, 4.807, 15.09], [0.435, 4.996, 18.016], [3.584, 1.673, 18.42]]}, "run_times": ["melt and quench of 2 cells with the learned potential PET-MAD, 64 runs (161 atoms): 2,542 to 6,473 s each on 4 vCPUs (AMD EPYC, Intel Xeon).", "r²SCAN relaxation, 127 runs (161 atoms): 115 to 875 s each on 16 vCPUs (AMD EPYC, Intel Xeon).", "HSE06 single point, 4 runs (161 atoms): 391 to 465 s each on 16 vCPUs (AMD EPYC)."]}